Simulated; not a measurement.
{"formula": "Ce3Al", "space_group": "Pm-3m", "property": "electric field gradients and quadrupole couplings", "method": {"name": "r²SCAN", "program": "dft", "known_error": "In our tests on 74 crystals, none a known magnet or with a U, 83 quadrupole couplings lay typically 10% from the measured ones, but small ones can be far off, and in four salts with nearly degenerate d orbitals Fe's Mössbauer splittings were mostly 1.6 to 3 times too large."}, "notes": ["The gradients are for atoms at rest. Vzz is the tensor's principal value of largest size, in 10²¹ V/m², and η its asymmetry.", "Nothing at Ce counts as a value, since the f shell may be partly filled, and this calculation can't be relied on for which of its orbitals are filled.", "Vzz at other sites: Al 0 by symmetry.", "Spin–orbit coupling is left out, which can move the gradients at and beside Ce. In our tests it moved some heavy elements' by next to nothing, and Bi's in Bi₂Se₃ by over half.", "The gradients are those of the magnetic state, whose order, uneven filling of the orbitals or slight distortion can give a site a gradient or an asymmetry that the structure's symmetry forbids.", "The remaining notes are on the crystal's structure and ground state.", "r²SCAN leaves the 4f electron of trivalent Ce at the Fermi level, which can make an insulator a metal. A partly filled 4f shell has several states in r²SCAN, and a calculation can end in one that is up to 0.1 eV per atom above the lowest.", "r²SCAN can give a metal moments that are too large, or that the real one lacks, and can choose the wrong order."], "caution": "Some of these results are doubtful; see the notes after them.", "structure": {"cell": {"a": 4.742}, "sites": [["Ce", "3c", 0, 0.5, 0.5], ["Al", "1a", 0, 0, 0]], "relaxed_in": "r²SCAN", "starting_structure": "a calculated one from the Materials Project"}, "values": {"sites": null}, "ground_state": {"method": "r²SCAN", "program": "dft", "energy_above_hull_meV_per_atom": 0, "magnetic_order": "ferromagnetic"}, "notes_on_the_results": {"notes": ["At Ce, Vzz = +19.4 along ⟨100⟩ and η = 0.", "At another element's site that isn't called unsure, a coarser mesh of k-points may change the gradient by up to a quarter, or by 0.04 × 10²¹ V/m² where it is small."]}, "run_times": {"this_property": ["r²SCAN single point with electric field gradients (4 atoms, 9,826 k-points, spin-polarised): 54 s on 16 vCPUs (AMD EPYC).", "r²SCAN single point with electric field gradients (4 atoms, 3,456 k-points, spin-polarised): 72 s on 4 vCPUs (AMD EPYC).", "Together these used 19 vCPU-minutes."]}}